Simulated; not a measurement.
{"formula": "Fe3O4", "space_group": "Fd-3m", "property": "the electronic and static permittivities, Born charges and optical vibrations at Γ", "method": {"name": "the dielectric response, starting from the crystal as relaxed in B3LYP", "program": "Our DFT code for the ground state", "in_general": "Perturbation theory gives the electronic permittivity and, except in most magnets, the Born charges. Where it can't take the ground state's functional, another stands in. Harmonic vibrations give the ions' part. Against measurements, r²SCAN's electronic permittivity was typically 5% off (HSE06's 2%), at worst 31% high or 66% low, and the top frequency 3%. Across 120 crystals, r²SCAN's static permittivity was typically 4% off below 20, and 21% above. Our DFT code gives the electrons' response and force constants. A repeat uses VASP. Our own scripts take slopes where runs give only forces or Berry phases, impose symmetry and sum rules, find the modes, and apply Gonze and Lee's formulas."}, "values": {"electronic_permittivity": null, "static_permittivity": null, "refractive_index": null, "birefringence": null, "lowest_optical_vibration_at_Γ_in_cm⁻¹": null, "highest_vibration_at_Γ_without_the_longitudinal_shift_in_cm⁻¹": null, "highest_vibration_at_Γ_with_the_longitudinal_shift_in_cm⁻¹": null}, "structure": {"origin_choice": 2, "cell": {"a": 8.477}, "sites": [["Fe", "8a", 0.125, 0.125, 0.125], ["Fe", "16d", 0.5, 0.5, 0.5], ["O", "32e", 0.2544, 0.2544, 0.2544]], "relaxed_in": "B3LYP", "starting_structure": "a measured one from the Crystallography Open Database"}, "notes_on_the_results": {"notes": ["Permittivity: no result. Its electrons found their state only from a start with a U, so the response's own runs could settle in another."]}}